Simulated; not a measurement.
{"formula": "CoB2S4O16", "space_group": "P2_1/c", "property": "electronic permittivity and Born charges", "method": {"name": "HSE06 perturbation theory, with the ions held, on the structure from r²SCAN+U (U = 2.3 eV on Co), in its magnetic order", "program": "dft", "known_error": "In our tests of HSE06 on 15 magnetic insulators, beside four in which it gave no value or didn't finish, the electronic permittivity was typically 6% from the measured one, and no crystal's mean error was much over 10%, except in two compounds of Eu, whose values were 20 and 51% too high."}, "notes": ["The indices and the reflectance, at normal incidence, hold well below the gap and above the vibrations, and the polarisability is by Clausius and Mossotti's relation. A single permittivity is a mean over directions, and the single index and the reflectance follow from the mean electronic permittivity. The principal indices are listed lowest first, and the birefringence is their spread.", "Tensors have x along a and y in the plane of a and b, and a Born tensor is that of the atom at its site's listed position, with a row for each direction of the field. An element's sites are numbered in the structure's order.", "The structure's stability wasn't tested in HSE06.", "The remaining notes are on the crystal's structure and ground state.", "In our tests on oxides, the gap in r²SCAN with a U missed measured ones by 0.5 eV on average, and was about as often too wide as too narrow.", "r²SCAN+U can choose the wrong magnetic order, or give one to a crystal that really has none."], "structure": {"cell": {"a": 7.896, "b": 8.138, "c": 9.624, "beta": 118.71}, "sites": [["Co", "2a", 0, 0, 0], ["B", "4e", 0.2813, 0.0518, 0.6297], ["S", "4e", 0.0025, 0.6241, 0.1659], ["S", "4e", 0.4463, 0.15, 0.1669], ["O", "4e", -0.0001, 0.1351, 0.1865], ["O", "4e", 0.0618, 0.73, 0.6165], ["O", "4e", 0.1283, 0.0209, 0.6745], ["O", "4e", 0.2011, 0.0726, 0.4569], ["O", "4e", 0.2888, 0.034, 0.0866], ["O", "4e", 0.3701, 0.2017, 0.7184], ["O", "4e", 0.4179, 0.5818, 0.1671], ["O", "4e", 0.452, 0.6953, 0.4151]], "relaxed_in": "r²SCAN+U (U = 2.3 eV on Co)", "starting_structure": "a calculated one from the Open Quantum Materials Database"}, "values": {"electronic_permittivity": 2.46, "refractive_index": 1.57, "principal_refractive_indices": [1.549, 1.571, 1.585], "birefringence": 0.036, "reflectance_below_the_gap": 0.049, "electronic_polarisability_Å3_per_formula_unit": 21.2, "electronic_permittivity_tensor": [[2.46, 0, 0.06], [0, 2.47, 0], [0.06, 0, 2.45]], "born_charges_e": [{"site": "Co", "mean": 2.61, "tensor": [[2.64, 0.11, -0.15], [0.42, 2.58, -0.07], [0.05, 0.27, 2.62]]}, {"site": "B", "mean": 2.77, "tensor": [[2.75, -0.02, 0.59], [0.36, 3.01, -0.03], [0.41, -0.55, 2.54]]}, {"site": "S1", "mean": 3.8, "tensor": [[3.77, -0.44, -0.13], [0.13, 3.6, -0.2], [0.07, 0.16, 4.04]]}, {"site": "S2", "mean": 3.69, "tensor": [[3.66, -0.18, 0.67], [-0.49, 3.93, -0.1], [0.38, -0.03, 3.47]]}, {"site": "O1", "mean": -1.37, "tensor": [[-1.21, 0.06, 0.7], [0.07, -0.87, -0.18], [0.74, -0.18, -2.04]]}, {"site": "O2", "mean": -1.37, "tensor": [[-1.01, 0.3, 0.13], [0.51, -2.04, -0.51], [0.11, -0.4, -1.06]]}, {"site": "O3", "mean": -1.59, "tensor": [[-2.27, -0.91, 0.15], [-0.94, -1.6, 0.09], [0.03, 0.06, -0.91]]}, {"site": "O4", "mean": -1.54, "tensor": [[-1.24, 0.15, -0.68], [0.07, -0.92, 0.3], [-0.6, 0.41, -2.47]]}, {"site": "O5", "mean": -1.43, "tensor": [[-1.79, -0.57, -0.59], [-0.51, -1.31, -0.28], [-0.66, -0.43, -1.19]]}, {"site": "O6", "mean": -1.6, "tensor": [[-1.25, -0.83, -0.1], [-0.91, -2.63, -0.1], [-0.04, -0.04, -0.92]]}, {"site": "O7", "mean": -1.6, "tensor": [[-1.37, -0.67, -0.79], [-0.53, -1.61, -0.78], [-0.65, -0.87, -1.81]]}, {"site": "O8", "mean": -1.06, "tensor": [[-1.35, 0.09, 0.12], [0.03, -0.87, -0.09], [0.17, -0.11, -0.95]]}]}, "ground_state": {"method": "r²SCAN+U", "program": "dft", "energy_above_hull_meV_per_atom": 0, "magnetic_order": "antiferromagnetic"}, "run_times": {"this_property": ["HSE06 single point (46 atoms, 6 k-points, spin-polarised): 11 min on 16 vCPUs (Intel Xeon).", "HSE06 DFPT permittivity and Born charges with their ground state (46 atoms, 6 k-points, further k-points of its own for the field's response, spin-polarised): 14 min on 32 vCPUs (Intel Xeon).", "Together these used 10 vCPU-hours."]}}